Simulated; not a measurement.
{"formula": "Rh2Ir", "space_group": "I4/mmm", "property": "orbital make-up of the electronic states", "method": {"name": "r²SCAN, with Löwdin's projections of the states", "program": "our DFT code", "known_error": "In our tests on 61 crystals, our DFT code and VASP agreed within 0.05 eV on a centre and 1 point on a share nine times in ten, but another choice of orbitals often changes a share by 10 to 60% of itself, and typically moves a centre by 0.1 eV, or by 0.3 for an early metal's d and 0.7 for a metal's p."}, "notes": ["Our DFT code projects the states on free atoms' orbitals, made orthogonal by Löwdin's method, and our own script averages over energy, so counts and shares are approximate.", "A shell's centre is the mean energy of the middle 80% of its filled states, over all its element's atoms, and its marks are the means around their 10% and 90% points. Its count includes its share of the bonds, so a formally empty shell has one too.", "Energies are from the Fermi level, and states are counted down to −12 eV. A shell may have gaps between its marks, so its centre is a mean and needn't be a level. Weight in a distant band can pull a mark far out, and the centre too.", "Densities of states are of both spins, and are converged to about 5%, except beside narrow peaks and in dips. Those at the Fermi level are averaged over about 0.1 eV, so beside a steep edge they take in its tail.", "The rest of the states lies in shells that aren't named, such as most elements' outer s, or in no orbital, as between the atoms. Most metals' empty p shells aren't projected on, so their neighbours' counts and shares take in part of that weight.", "These states are calculated without spin–orbit coupling, which would split Ir 5d."], "caution": "The crystal's structure or ground state is in some doubt; see the notes after the results.", "values": {"filled_shells": {"Rh 4d": {"electrons_per_atom": 8.1, "centre_eV": -3.21, "lower_mark_eV": -5.9, "upper_mark_eV": -0.8}, "Ir 5d": {"electrons_per_atom": 7.8, "centre_eV": -3.87, "lower_mark_eV": -6.4, "upper_mark_eV": -0.9}}, "states_at_the_fermi_level_per_eV_per_atom": 1.05, "mean_states_per_eV_per_atom_in_ranges_from_the_fermi_level": {"−1.5 to 0 eV": 1.12, "−0.3 to 0 eV": 1.0, "0 to 0.3 eV": 1.18, "0 to 1.5 eV": 1.08}, "shares_at_the_fermi_level_percent": {"Rh 4d": 62, "Ir 5d": 33, "the rest": 5}, "states_at_the_fermi_level_per_eV_per_atom_of_its_element": {"Rh 4d": 0.98, "Ir 5d": 1.03}}, "structure": {"cell": {"a": 2.697, "c": 11.456}, "sites": [["Rh", "4e", 0, 0, 0.3351], ["Ir", "2a", 0, 0, 0]], "relaxed_in": "r²SCAN", "starting_structure": "a calculated one from the Alexandria database"}, "ground_state": {"method": "r²SCAN", "program": "our DFT code", "energy_above_hull_meV_per_atom": 7, "magnetic_order": "none"}, "notes_on_the_results": {"notes": ["Within 1.5 eV of the Fermi level the density of states, per eV and atom and averaged over about 0.1 eV, is highest (1.88) at +0.55 eV. Within 1.5 eV of the Fermi level it is lowest (0.27) at the upper end of that range.", "The remaining notes are on the crystal's structure and ground state.", "The crystal lies 7 meV per atom above another structure of this formula, one from Alexandria in space group Immm."]}, "run_times": {"this_property": ["Our DFT code, r²SCAN single point with density of states (3 atoms, 13×13×13 k-mesh, 25×25×25 k-mesh for the density of states): 26 s on 4 vCPUs (AMD EPYC)."]}}